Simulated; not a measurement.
{"title": "Nb dissolved in MoSi₂", "series": ["Guests in MoSi₂, between the sites", "Guests in MoSi₂, on the Mo site", "Guests in MoSi₂, on the Si site", "Nb in silicides, between the sites", "Nb in silicides, on a metal's site", "Nb in silicides, on a non-metal's site"], "method": "Plane-wave PAW DFT in our DFT code, in a neutral periodic cell of the ideal crystal, of fixed size, at 0 K, with no zero-point energy or spin–orbit coupling. The learned potential PET-OMat-S 1.0 proposed starting structures, and gives none of the values. r²SCAN relaxed them with quicker settings: a 2×2×2 k-mesh, a smearing of 0.2 eV, coarser grids, larger cores for a host's late metals, and plane waves that fade out around 390 eV. r²SCAN's energies are single points at those structures, on a 5×5×5 mesh (interpolated from a coarser one) with that cutoff at 450 eV and a search for lower electronic and magnetic states, and are extrapolated from a smearing of 0.1 eV to none. PBEsol, RPBE and optB86b-vdW gave single points on the coarse mesh, with spin only where r²SCAN has moments and with those structures stretched to each one's own lattice, and take r²SCAN's correction for the mesh.", "definitions": "A solution energy is that of putting one guest atom in the crystal, and is positive where that costs energy. The guest comes from body-centred cubic Nb. A removed host atom goes to a reservoir at either of two limits. Each is where the host meets that pure element (body-centred cubic Mo; diamond-cubic Si) or, if that comes first, where the other element's vacancies cost nothing. Each method has its own limits, which are named as in r²SCAN. These are outer bounds, which ignore antisites, the host's other compounds and any that the guest would form. A relaxation volume is by how much the defect would swell the crystal at a fixed shape (which the bulk modulus also assumes), from the cell's pressure. The strain energy is roughly what that swelling would take off the solution energy, and hasn't been taken off. A route's highest saddle includes the making of any vacancy, and so is its activation energy in equilibrium, along its easiest direction. Routes and sites that aren't listed aren't compared, and may be lower.", "known_errors": "These solution energies haven't been checked against measurements. Interstitials' barriers in compounds haven't been checked against measurements. In compounds, activation energies were on average 51% off the measured ones, and 9 of 10 were too high. That misses our mark for the values. In tests, a final mesh 1.6 times as dense moved 9 solution energies by 0.03 eV on average (0.9% of their size, and 0.06 eV at most). Cells of twice the size moved 15 solution energies by 0.05 eV on average (1.4% of their size, and 0.19 eV at most). VASP in our DFT code's place moved 9 solution energies by 0.01 eV on average (0.3% of their size, and 0.03 eV at most).", "doubts": ["Some of these results are doubtful; see the notes after them."], "host": {"name": "MoSi₂", "structure": "tetragonal MoSi₂ type", "space_group": "I4/mmm (139)", "r²SCAN lattice constants, Å": [3.202, 3.202, 7.819], "r²SCAN bulk modulus, GPa": 219, "supercell": "192 sites, at least 15.01 Å from their images", "formation energy, eV per atom": {"r²SCAN": -0.47, "PBEsol": -0.6, "RPBE": -0.46, "optB86b-vdW": -0.46}, "r²SCAN mean Bader charges, e": {"Mo": 0.15, "Si": -0.08}, "r²SCAN chemical potentials, in eV from the pure elements'": {"Mo-rich": {"Mo": 0.0, "Si": -0.71}, "Si-rich": {"Mo": -1.41, "Si": 0.0}}}, "sites": {"on the Mo site": {"solution energy, eV": {"against pure Mo": {"r²SCAN": 0.17, "PBEsol": 0.14, "RPBE": 0.11, "optB86b-vdW": 0.1}, "Mo-rich": {"r²SCAN": 0.17, "PBEsol": 0.14, "RPBE": 0.11, "optB86b-vdW": 0.1}, "Si-rich": {"r²SCAN": -1.24, "PBEsol": -1.67, "RPBE": -1.27, "optB86b-vdW": -1.28}}, "agreement": "r²SCAN, PBEsol, RPBE and optB86b-vdW put its value against pure Mo from 0.10 to 0.17 eV, a spread of 41% of r²SCAN's value.", "in r²SCAN": {"guest's nearest atoms' distances, Å": {"Si": [2.62, 2.62, 2.62, 2.62, 2.62, 2.62, 2.62, 2.62, 2.62, 2.63], "Mo": [3.22, 3.22, 3.22, 3.22]}, "guest's Bader charge, e": 0.75, "guest's Bader volume, Å³": 13.0, "guest's moment, μB": 0.0, "relaxation volume, Å³": 3.4, "those distances in the perfect crystal, Å": {"Si": [2.6, 2.6, 2.6, 2.6, 2.6, 2.6, 2.6, 2.6, 2.62, 2.62], "Mo": [3.2, 3.2, 3.2, 3.2]}, "guest's distance from the site, Å": 0.0, "largest move of a host atom, Å": 0.02, "strain energy of the fixed cell, eV": 0.0, "atoms around the guest (x y z from it, Å)": "Si -1.61 1.61 1.29; Si -1.61 -1.61 1.29; Si -1.61 -1.61 -1.29; Si 1.61 -1.61 1.29; Si 1.61 1.61 1.29; Si -1.61 1.61 -1.29; Si 1.61 -1.61 -1.29; Si 1.61 1.61 -1.29; Si 0.00 0.00 2.62; Si 0.00 0.00 -2.63; Mo -3.22 0.00 0.00; Mo 3.22 0.00 0.00; Mo 0.00 -3.22 0.00; Mo 0.00 3.22 0.00"}}, "on the Si site": {"solution energy, eV": {"against pure Si": {"r²SCAN": 2.48, "PBEsol": 2.7, "RPBE": 2.37, "optB86b-vdW": 2.38}, "Mo-rich": {"r²SCAN": 1.77, "PBEsol": 1.8, "RPBE": 1.68, "optB86b-vdW": 1.69}, "Si-rich": {"r²SCAN": 2.48, "PBEsol": 2.7, "RPBE": 2.37, "optB86b-vdW": 2.38}}, "agreement": "r²SCAN, PBEsol, RPBE and optB86b-vdW put its value against pure Si from 2.37 to 2.70 eV, a spread of 13% of r²SCAN's value.", "in r²SCAN": {"guest's nearest atoms' distances, Å": {"Mo": [2.64, 2.66, 2.66, 2.67, 2.67], "Si": [2.65, 2.7, 2.7, 2.7, 2.7, 3.18, 3.18, 3.18, 3.19]}, "guest's Bader charge, e": 1.01, "guest's Bader volume, Å³": 12.7, "guest's moment, μB": 0.0, "relaxation volume, Å³": 8.9, "those distances in the perfect crystal, Å": {"Si": [2.58, 2.63, 2.63, 2.63, 2.63, 3.2, 3.2, 3.2, 3.2], "Mo": [2.6, 2.6, 2.6, 2.6, 2.62]}, "guest's distance from the site, Å": 0.02, "largest move of a host atom, Å": 0.08, "strain energy of the fixed cell, eV": 0.02, "atoms around the guest (x y z from it, Å)": "Mo 0.00 0.00 2.64; Si 0.00 0.00 -2.65; Mo 1.62 -1.62 -1.35; Mo -1.62 -1.62 -1.35; Mo 1.62 1.63 -1.35; Mo -1.62 1.63 -1.35; Si 1.65 -1.65 1.36; Si -1.65 -1.65 1.36; Si 1.65 1.65 1.36; Si -1.65 1.65 1.36; Si 0.00 -3.18 -0.02; Si 3.18 0.00 -0.02; Si -3.18 0.00 -0.02; Si 0.00 3.19 -0.02"}}, "added, as an interstitial": {"solution energy, eV": {"r²SCAN": 7.17, "PBEsol": 7.15, "RPBE": 6.7, "optB86b-vdW": 6.72}, "agreement": "r²SCAN, PBEsol, RPBE and optB86b-vdW put it from 6.70 to 7.17 eV, a spread of 7% of r²SCAN's value.", "in r²SCAN": {"form": "The guest is on a site of Mo, 0.06 Å from its centre. Empty or shared site: Si (2.6 Å from the guest). An atom of Si (2.5 Å from the guest) lies off the sites, 2.18 Å from an atom of Si. An atom of Mo (3.3 Å from the guest) lies off the sites, 2.36 Å from an atom of Si.", "guest's nearest atoms' distances, Å": {"Si": [2.49, 2.63, 2.64, 2.65, 2.65, 2.66, 2.66, 2.67, 2.68, 2.78], "Mo": [3.22]}, "guest's moment, μB": 0.0, "relaxation volume, Å³": 30.6, "atoms around the guest (x y z from it, Å)": "Si 0.21 1.62 1.88; Si 1.62 -1.67 1.21; Si -1.67 -1.64 1.22; Si 1.63 1.62 -1.31; Si -1.62 -1.60 -1.34; Si -1.62 1.62 -1.35; Si 1.60 -1.62 -1.37; Si 0.00 0.00 -2.67; Si -0.02 -0.43 2.65; Si -1.93 1.60 1.20; Mo -0.02 -3.22 -0.05; Mo -3.25 -0.01 -0.06; Mo 2.50 1.61 1.32; Mo -0.01 3.26 -0.01; Mo 3.29 -0.20 -0.18", "strain energy of the fixed cell, eV": 0.25}}}, "compared": {"Mo-rich": {"lowest of these sites": {"r²SCAN": "Mo site", "PBEsol": "Mo site", "RPBE": "Mo site", "optB86b-vdW": "Mo site"}, "each route's highest saddle over the guest on its lowest site, eV": {"as an interstitial": {"r²SCAN": 8.6, "PBEsol": 8.65, "RPBE": 8.18, "optB86b-vdW": 8.21}, "by Mo vacancies": {"r²SCAN": 10.34, "PBEsol": 10.05, "RPBE": 9.42, "optB86b-vdW": 9.56}}, "lowest of these routes": {"r²SCAN": "as an interstitial", "PBEsol": "as an interstitial", "RPBE": "as an interstitial", "optB86b-vdW": "as an interstitial"}}, "Si-rich": {"lowest of these sites": {"r²SCAN": "Mo site", "PBEsol": "Mo site", "RPBE": "Mo site", "optB86b-vdW": "Mo site"}, "each route's highest saddle over the guest on its lowest site, eV": {"as an interstitial": {"r²SCAN": 10.01, "PBEsol": 10.45, "RPBE": 9.56, "optB86b-vdW": 9.59}, "by Mo vacancies": {"r²SCAN": 8.93, "PBEsol": 8.24, "RPBE": 8.03, "optB86b-vdW": 8.18}}, "lowest of these routes": {"r²SCAN": "by Mo vacancies", "PBEsol": "by Mo vacancies", "RPBE": "by Mo vacancies", "optB86b-vdW": "by Mo vacancies"}}}, "notes_on_the_results": {"doubts": ["The route as an interstitial has doubts, which its own record lists.", "The route by Mo vacancies has doubts, which its own record lists."]}, "run_times": ["r²SCAN relaxation of the perfect supercell, in our DFT code (192 atoms): 129 s on 16 vCPUs (AMD EPYC).", "r²SCAN single points at the full cutoff, on the fine mesh with a search for lower electronic states, and on the coarse mesh, in our DFT code, 8 runs (192 to 193 atoms): 694 to 1,638 s each on 32 vCPUs (AMD EPYC, Intel Xeon).", "single points in PBEsol, RPBE, optB86b-vdW, in our DFT code, 4 runs (192 to 193 atoms): 216 to 2,534 s each on 8 vCPUs (AMD EPYC, AMD EPYC 9755).", "relaxations of a reference crystal or molecule in each functional, in our DFT code, 8 runs (1 to 8 atoms): 4 to 59 s each on 8 vCPUs (AMD EPYC).", "a search for single sites' forms with the learned potential PET-OMat-S 1.0, which only proposes structures, 2 runs (192 atoms): 58 to 72 s each on 4 vCPUs (AMD EPYC, Intel Xeon).", "r²SCAN relaxations of one site, in our DFT code, 2 runs (192 atoms): 342 to 436 s each on 8 vCPUs (AMD EPYC).", "a search for forms and paths with the learned potential PET-OMat-S 1.0, which only proposes structures (193 atoms): 2,380 s on 8 vCPUs (AMD EPYC).", "a stretch of the search for the lowest path, which is many r²SCAN relaxations and elastic bands, in our DFT code, 6 runs (193 atoms): 163 to 4,168 s each on 16 vCPUs (AMD EPYC, Intel Xeon)."]}